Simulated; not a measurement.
{"formula": "NbRhSb", "space_group": "F-43m", "property": "Bader charges", "method": {"name": "r²SCAN, with Bader's analysis of the density", "program": "our DFT code", "known_error": "In our tests on over 100 crystals, our DFT code's and VASP's mean charges of an element differed by 0.01 e in the median, and by about 0.3 e at most, in perchlorates, where our DFT code's match a calculation with all the electrons."}, "notes": ["A Bader charge is not an oxidation state: in a salt it's usually smaller, and in an alloy it also counts how the atoms share the space.", "Our own script averages the atoms' charges, and gives any maximum of the density on a bond between two like atoms of a non-metal or metalloid to those atoms.", "Electrons between the atoms, as in an electride, count as an atom's unless the density has a maximum there.", "The values leave out spin–orbit coupling.", "The remaining notes are on the crystal's structure and ground state.", "r²SCAN can give a metal moments that are too large, or that the real one lacks, and can choose the wrong order."], "caution": "The crystal's structure or ground state is in some doubt; see the notes after the results.", "structure": {"cell": {"a": 6.191}, "sites": [["Nb", "4a", 0, 0, 0], ["Rh", "4c", 0.25, 0.25, 0.25], ["Sb", "4b", 0.5, 0.5, 0.5]], "relaxed_in": "r²SCAN", "starting_structure": "a calculated one from the Materials Project"}, "values": {"mean_charges_e": {"Nb": 1.24, "Rh": -1.1, "Sb": -0.14}, "mean_basin_volumes_Å3": {"Nb": 15.8, "Rh": 19.8, "Sb": 23.7}}, "ground_state": {"method": "r²SCAN", "program": "our DFT code", "energy_above_hull_meV_per_atom": 160, "magnetic_order": "ferromagnetic"}, "notes_on_the_results": {"notes": ["The remaining notes are on the crystal's structure and ground state.", "Learned potentials relaxed some other structures of this formula and put them higher, and DFT didn't calculate them, so one may still be lower."]}, "run_times": {"this_property": ["Our DFT code, r²SCAN single point with Bader charges (3 atoms, 15×15×15 k-mesh, spin-polarised): 37 s on 4 vCPUs (AMD EPYC)."]}}